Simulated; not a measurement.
{"formula": "Y4Te3S", "space_group": "Cmmm", "property": "electric field gradients and quadrupole couplings", "method": {"name": "r²SCAN+rVV10", "program": "dft", "known_error": "In our tests on 74 crystals, 83 quadrupole couplings of various elements lay typically 10% from the measured ones, and within 25% four times in five, though small ones can be far off."}, "notes": ["The gradients are for atoms at rest. Vzz is the tensor's principal value of largest size. A coupling is the size of eQVzz/h, for the isotope's tabulated quadrupole moment Q (Stone, IAEA, INDC(NDS)-0833, 2021). A site's number counts its element's sites in the structure's order.", "Spin–orbit coupling is left out, which can move the gradients at and beside Te. In our tests it moved some heavy elements' by next to nothing, and Bi's in Bi₂Se₃ by over half."], "caution": "Some of these results are doubtful; see the notes after them.", "values": {"sites": {"Y1": {"Vzz_1e21_V_per_m2": -1.06, "asymmetry": 0.76}, "Y2": {"Vzz_1e21_V_per_m2": -0.89, "asymmetry": 0.39}, "Te1": {"Vzz_1e21_V_per_m2": -6.01, "asymmetry": 0.77}, "Te2": {"Vzz_1e21_V_per_m2": 4.6, "asymmetry": 0.89}, "S": {"Vzz_1e21_V_per_m2": -0.86, "asymmetry": 0.41, "Vzz_axis": "along b (towards a neighbouring Y)", "isotope": "33S", "quadrupole_coupling_size_MHz": 1.44, "highest_NQR_line_MHz": 0.741}}}, "structure": {"cell": {"a": 8.584, "b": 12.045, "c": 4.183}, "sites": [["Y", "4g", 0.2125, 0, 0], ["Y", "4j", 0, 0.2245, 0.5], ["Te", "2c", 0.5, 0, 0.5], ["Te", "4e", 0.25, 0.25, 0], ["S", "2d", 0, 0, 0.5]], "relaxed_in": "r²SCAN+rVV10", "starting_structure": "a calculated one from the Alexandria database"}, "ground_state": {"method": "r²SCAN+rVV10", "program": "dft", "energy_above_hull_meV_per_atom": 54, "magnetic_order": "none"}, "notes_on_the_results": {"notes": ["By Löwdin's projections, S's p orbital along the axis of Vzz holds 1.55 electrons, and the two across it 1.55 each on average. These counts move charge from anions to cations, so they compare only between sites with like neighbours, and to about 0.03 electron. In our tests an imbalance of under 0.2 electron followed the gradient poorly.", "At Y1, Y2, Te1 and Te2, a coarser mesh of k-points may change the gradient by up to a quarter, or by 0.04 × 10²¹ V/m² where it is small.", "Where the asymmetry is near 1, Vzz's sign and axis say little."]}, "run_times": {"this_property": ["r²SCAN+rVV10 single point with electric field gradients, 2 runs (8 atoms): 7 s (936 k-points) and 32 s (1,920 k-points) on 16 vCPUs.", "r²SCAN+rVV10 single point (8 atoms, 384 k-points): 45 s on 4 vCPUs (Intel Xeon).", "Together these used 13 vCPU-minutes."]}}